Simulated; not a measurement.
{"formula": "Zn4SeS3", "space_group": "P-43m", "property": "a dopant's or impurity's charge states, levels and formation energy", "of": {"defect": "Fe on Zn's site"}, "series": ["Guests on Zn's site in Zn4SeS3 (P-43m)", "Fe on Zn's site in different crystals"], "results": {"r²SCAN": {"method": {"name": "r²SCAN supercell at one k-point, searched from several starting structures in PBEsol, corrected for its size, and set against HSE06's band edges, with the energies of the states that are stable or nearly so from a larger supercell of 96 atoms", "program": "VASP 6.6.1 for the supercells and the alignment of the band edges, and our DFT code for the host's permittivities, gap in HSE06 and competing phases, with our own scripts for the search, the relaxations and the size correction", "known_error": "As it's run here, against 45 measured levels of 3d metals on a site (19 in Si or Ge), this method was 0.21 eV off on average, or 17% of the gap (101% at worst), and mostly too high, where guessing mid-gap is 24% off. Any that it didn't find in the gap (8) count as at its edge. That missed our pass mark, since it often mistook the change from one guest to another. As it's run here, 30 levels of 3d metals were 0.19 eV from measured ones on average, or 22% of their mean depth, and mostly too high. Any that it didn't find in the gap (1) count as at its edge. The tests of the method as it's run here weren't blind: the calculation, and our rules for which values count, were refined after results on those cases had been seen, though nothing was fitted to them. With earlier builds and no larger supercell, a blind test passed our mark on 28 levels of Ti to Cu, nearly all in tetrahedral semiconductors, whose depths were 0.18 eV from measured ones on average (21% of the mean depth), though both in gaps of over 3.5 eV were 0.8 eV too high. Formation energies were checked only for 8 interstitial 3d metals in Si, and were 0.43 eV (16%) from measured ones on average, and mostly too low.", "formation_energies": "They are VASP's, all lowered by 0.02 eV, which is our DFT code's difference from it on single points at a charge of 0, each with its own elements. That is because VASP's PAW files here are lighter."}, "values": {"host_band_gap_in_HSE06_eV": 3.03, "stable_charges": [1, 0, -1], "transition_levels": [{"charges": "+1/0", "above_valence_band_eV": 0.99, "below_conduction_band_eV": 2.05}, {"charges": "0/-1", "above_valence_band_eV": 2.71, "below_conduction_band_eV": 0.33}], "formation_energy_with_fermi_level_at_valence_band_top_eV": {"+1": -0.72, "0": 0.27, "-1": 2.98}, "formation_energy_with_fermi_level_in_mid_gap_eV": 0.27, "growth_for_these_energies": {"favours_the_defect": "most", "chemical_potentials_from_elements_at_0_K_eV": {"Fe": -0.34, "Zn": -1.19}, "in_equilibrium_with": ["the phases into which the crystal would decompose, in its place", "solid FeS from the Materials Project", "solid ZnS from the Materials Project"]}, "unpaired_electrons": {"+1": 5, "0": 4, "-1": 3}, "capture_of_a_carrier": {"charge_before": 1, "captures": "electron", "zero_phonon_line_eV": 2.05, "relaxation_energy_eV": 0.25, "mean_phonon_energy_meV": 31, "huang_rhys_factor": 8.1, "classical_barrier_to_nonradiative_capture_eV": 3.22, "emission_peak_if_radiative_eV": 1.8, "emission_width_at_300_K_eV": 0.28}, "further_charges_may_be_stable": true}, "bader_charges": {"method": "Bader's partition of r²SCAN's density in our DFT code, on VASP's structures and spins, in units of e. They are usually much smaller than formal charges.", "by_the_cell's_charge": {"+1": {"guest": 1.26, "atom_that_it_replaces": 0.93, "nearest_neighbours": [{"element": "Se", "count": 1, "mean_charge": -0.8, "in_the_perfect_crystal": -0.84}, {"element": "S", "count": 3, "mean_charge": -0.95, "in_the_perfect_crystal": -0.97}]}, "0": {"guest": 1.06, "atom_that_it_replaces": 0.93, "nearest_neighbours": [{"element": "Se", "count": 1, "mean_charge": -0.87, "in_the_perfect_crystal": -0.84}, {"element": "S", "count": 3, "mean_charge": -1.0, "in_the_perfect_crystal": -0.97}]}, "−1": {"guest": 0.71, "atom_that_it_replaces": 0.93, "nearest_neighbours": [{"element": "Se", "count": 1, "mean_charge": -0.87, "in_the_perfect_crystal": -0.84}, {"element": "S", "count": 3, "mean_charge": -1.0, "in_the_perfect_crystal": -0.97}]}}}, "second_code": {"method": "Our DFT code repeated the stable states in r²SCAN as single points on VASP's structures and spins, with its own PAW files and its own energies of the elements. It then searched each for a lower electronic state, with the spin free and the atoms held. The structures, the band edges, any change in a larger supercell and any hydrogen-like estimate are taken from the first calculation, so those aren't checked.", "levels_above_valence_band": {"(+1/0)": {"VASP_eV": 0.99, "dft_eV": 0.99, "difference_as_percent_of_the_gap": 0.0}, "(0/−1)": {"VASP_eV": 2.71, "dft_eV": 2.73, "difference_as_percent_of_the_gap": 0.6}}, "formation_energy_from_the_elements_in_mid_gap": {"VASP_eV": 1.14, "dft_eV": 1.13, "difference_as_percent": -1.6}, "search_by_charge": {"+1": "It found no state more than 0.05 eV lower.", "0": "It found no state more than 0.05 eV lower.", "−1": "It found no state more than 0.05 eV lower."}}}, "HSE06": {"method": {"name": "HSE06 supercell at one k-point, with the atoms relaxed from where r²SCAN left them after a search in PBEsol, and corrected for its size, with r²SCAN's changes of energy in a larger supercell of 96 atoms", "program": "Our DFT code, after the semilocal runs in VASP 6.6.1, with our own scripts for the search, the relaxations and the size correction", "known_error": "As it's run here, against 45 measured levels of 3d metals on a site (19 in Si or Ge), this method was 0.18 eV off on average, or 16% of the gap (101% at worst), where guessing mid-gap is 24% off. Any that it didn't find in the gap (7) count as at its edge. That missed our pass mark, since it often mistook the change from one guest to another. As it's run here, 30 levels of 3d metals were 0.18 eV from measured ones on average, or 21% of their mean depth. Any that it didn't find in the gap (5) count as at its edge. The tests of the method as it's run here weren't blind: the calculation, and our rules for which values count, were refined after results on those cases had been seen, though nothing was fitted to them."}, "values": {"host_band_gap_eV": 3.03, "stable_charges": [1, 0], "transition_levels": [{"charges": "+1/0", "above_valence_band_eV": 0.56, "below_conduction_band_eV": 2.48}], "capture_of_a_carrier": {"charge_before": 1, "captures": "electron", "zero_phonon_line_eV": 2.48, "relaxation_energy_eV": 0.32, "mean_phonon_energy_meV": 35, "huang_rhys_factor": 9.2, "classical_barrier_to_nonradiative_capture_eV": 3.6, "emission_peak_if_radiative_eV": 2.15, "emission_width_at_300_K_eV": 0.33}}}, "DD-RSH-CAM": {"method": {"name": "DD-RSH-CAM supercell at one k-point, with the atoms relaxed from where r²SCAN left them after a search in PBEsol, and corrected for its size, with r²SCAN's changes of energy in a larger supercell of 96 atoms", "program": "Our DFT code, after the semilocal runs in VASP 6.6.1, with our own scripts for the search, the relaxations and the size correction", "known_error": "As it's run here, against 42 measured levels of 3d metals on a site (19 in Si or Ge), this method was 0.23 eV off on average, or 19% of the gap (89% at worst), where guessing mid-gap is 24% off. Any that it didn't find in the gap (7) count as at its edge. That missed our pass mark, since it often mistook the change from one guest to another. It gave no value for 3 more. As it's run here, 27 levels of 3d metals were 0.44 eV from measured ones on average, or 51% of their mean depth. We count that as a miss. Any that it didn't find in the gap (7) count as at its edge. It gave no value for 3 more, which may be the harder ones. The tests of the method as it's run here weren't blind: the calculation, and our rules for which values count, were refined after results on those cases had been seen, though nothing was fitted to them."}, "values": {"host_band_gap_eV": 3.71, "stable_charges": [1, 0], "transition_levels": [{"charges": "+1/0", "above_valence_band_eV": 1.01, "below_conduction_band_eV": 2.7}], "capture_of_a_carrier": {"charge_before": 1, "captures": "electron", "zero_phonon_line_eV": 2.7, "relaxation_energy_eV": 0.36, "mean_phonon_energy_meV": 37, "huang_rhys_factor": 9.9, "classical_barrier_to_nonradiative_capture_eV": 3.74, "emission_peak_if_radiative_eV": 2.33, "emission_width_at_300_K_eV": 0.35}}}}, "agreement": "The functionals r²SCAN, HSE06 and DD-RSH-CAM agree that this defect can turn positive (a donor level), but not on whether it can also turn negative (an acceptor level): in r²SCAN it is stable at a charge of +1, 0 and −1; in HSE06 and DD-RSH-CAM at +1 and 0. A level counts here however deep it is, and needn't dope the crystal. Further charges may be stable in r²SCAN. The one level that can be compared is (+1/0): r²SCAN, HSE06 and DD-RSH-CAM put it 33%, 18% and 27% of the way up their gaps, and differ by 15% of the gap. These results aren't independent: the hybrids start from r²SCAN's structures and spins, or from each other's, and try no other charge, and r²SCAN takes HSE06's band edges.", "formation_energy_from_the_elements_in_mid_gap": {"about": "The guest comes from its element at 0 K, and any atom that it replaces returns to its own, so no compound limits their chemical potentials. The Fermi level is in the middle of HSE06's gap, and each method has its own lowest charge there. The elements have r²SCAN's structures and magnetic orders in each method, but for weak moments and moves worth under 0.05 eV, and any change that r²SCAN found in a larger supercell is added in each. Unless it's noted otherwise, the r²SCAN and rev-vdW-DF2 values are VASP's, shifted by our DFT code's difference from it on single points in r²SCAN. The HSE06 value comes from the same code and supercells as its levels, with no dispersion forces. The rev-vdW-DF2 value comes from single points in VASP on r²SCAN's structures and spins, at each charge within 0.5 eV of the lowest in r²SCAN. HSE06's and rev-vdW-DF2's formation energies haven't been checked against measurements. HSE06's value rests on elemental Fe, and a hybrid is poorly suited to a magnetic metal.", "r²SCAN": {"program": "VASP, shifted towards our DFT code", "charge": 0, "energy_eV": 1.13}, "HSE06": {"program": "our DFT code", "charge": 0, "energy_eV": 0.33, "by_charge_with_fermi_level_at_valence_band_top_eV": {"+1": -0.23, "0": 0.33}}, "rev-vdW-DF2": {"program": "VASP, shifted towards our DFT code", "charge": 0, "energy_eV": 1.51}, "agreement": {"on_the_sign": "they agree", "spread_eV": 1.18, "spread_as_percent_of_the_mean_size": 119}}, "explaining_quantities": {"about": "These are for the first supercell, and the charges that came out stable, except those whose energy is only an estimate. Each functional relaxes from the last one's structure, and stops once it's predicted to gain under 8 meV more (16 in r²SCAN, after its first step), so distances may be a few hundredths of an Å off its own minimum, or still the last one's. One k-point can split bonds that should be equal, by as much as 6% for a soft centre in a narrow gap, and so a splitting of that size doesn't show a real distortion. A guest's move off its site may be false too. Orbitals are Kohn–Sham ones at the supercell's one k-point, which misses the band edges, and count from that functional's own valence-band top with no correction for the cell's charge, so they aren't transition levels. The nearest atoms needn't all be bonded.", "host_band_edges_on_r²SCAN's_structure_with_the_mean_potentials_aligned": {"r²SCAN": {"valence_band_top_eV": 0.0, "conduction_band_bottom_eV": 2.4}, "HSE06": {"valence_band_top_eV": -0.42, "conduction_band_bottom_eV": 2.62}}, "host_static_permittivity_in_r²SCAN_principal_values": [8.8, 8.8, 8.8], "r²SCAN": {"moments_and_shares": "within VASP's atomic spheres", "nearest_atoms_of_the_replaced_atom_Å": {"S": [2.34, 2.34, 2.34], "Se": [2.42]}, "by_charge": {"+1": {"nearest_atoms_Å": {"S": [2.31, 2.31, 2.31], "Se": [2.41]}, "guest_off_its_site_Å": 0.01, "largest_move_of_a_host_atom_Å": 0.05, "the_cell's_moment_μB": 5, "moment_on_the_guest_μB": 3.75, "highest_filled_orbital": {"eV": -0.54, "percent_on_the_guest": 4}, "lowest_empty_orbital": {"eV": 0.72, "percent_on_the_guest": 88}}, "0": {"nearest_atoms_Å": {"S": [2.35, 2.35, 2.35], "Se": [2.46]}, "guest_off_its_site_Å": 0.04, "largest_move_of_a_host_atom_Å": 0.03, "the_cell's_moment_μB": 4, "moment_on_the_guest_μB": 3.43, "highest_filled_orbital": {"eV": 0.93, "percent_on_the_guest": 90}, "lowest_empty_orbital": {"eV": 1.81, "percent_on_the_guest": 92}}, "-1": {"nearest_atoms_Å": {"S": [2.32, 2.32, 2.32], "Se": [2.44]}, "guest_off_its_site_Å": 0.04, "largest_move_of_a_host_atom_Å": 0.05, "the_cell's_moment_μB": 3, "moment_on_the_guest_μB": 2.7, "highest_filled_orbital": {"eV": 2.54, "percent_on_the_guest": 92}, "lowest_empty_orbital": {"eV": 3.76, "percent_on_the_guest": 24}}}}, "HSE06": {"moments_and_shares": "Hirshfeld's and Voronoi's, in our DFT code", "nearest_atoms_of_the_replaced_atom_Å": {"S": [2.34, 2.34, 2.34], "Se": [2.42]}, "by_charge": {"+1": {"nearest_atoms_Å": {"S": [2.3, 2.3, 2.3], "Se": [2.38]}, "guest_off_its_site_Å": 0.02, "largest_move_of_a_host_atom_Å": 0.06, "the_cell's_moment_μB": 5, "moment_on_the_guest_μB": 3.97, "highest_filled_orbital": {"eV": -0.57, "percent_on_the_guest": 0}, "lowest_empty_orbital": {"eV": 1.83, "percent_on_the_guest": 79}}, "0": {"nearest_atoms_Å": {"S": [2.36, 2.36, 2.36], "Se": [2.46]}, "guest_off_its_site_Å": 0.04, "largest_move_of_a_host_atom_Å": 0.03, "the_cell's_moment_μB": 4, "moment_on_the_guest_μB": 3.6, "highest_filled_orbital": {"eV": -0.08, "percent_on_the_guest": 65}, "lowest_empty_orbital": {"eV": 3.42, "percent_on_the_guest": 79}}}}, "DD-RSH-CAM": {"moments_and_shares": "Hirshfeld's and Voronoi's, in our DFT code", "nearest_atoms_of_the_replaced_atom_Å": {"S": [2.34, 2.34, 2.34], "Se": [2.42]}, "by_charge": {"+1": {"nearest_atoms_Å": {"S": [2.31, 2.31, 2.31], "Se": [2.4]}, "guest_off_its_site_Å": 0.0, "largest_move_of_a_host_atom_Å": 0.05, "the_cell's_moment_μB": 5, "moment_on_the_guest_μB": 4.3, "highest_filled_orbital": {"eV": -0.57, "percent_on_the_guest": 0}, "lowest_empty_orbital": {"eV": 3.12, "percent_on_the_guest": 67}}, "0": {"nearest_atoms_Å": {"S": [2.39, 2.39, 2.39], "Se": [2.49]}, "guest_off_its_site_Å": 0.04, "largest_move_of_a_host_atom_Å": 0.06, "the_cell's_moment_μB": 4, "moment_on_the_guest_μB": 3.76, "highest_filled_orbital": {"eV": -0.41, "percent_on_the_guest": 5}, "lowest_empty_orbital": {"eV": 4.96, "percent_on_the_guest": 17}}}}}, "structure": {"host": {"relaxed_in": "r²SCAN", "relaxed_by": "our DFT code", "cell": {"a": 5.459}, "sites": [["Zn", "4e", 0.2564, 0.2564, 0.2564], ["Se", "1a", 0, 0, 0], ["S", "3c", 0, 0.5, 0.5]], "starting_structure": "an ordered model of a disordered alloy, made by putting other elements into a structure from the Materials Project or the Crystallography Open Database and relaxing it with the learned potential PET-OMat"}, "defect_in_r²SCAN": {"supercell_vectors_Å": [[-5.459, -5.459, 5.459], [-5.459, 5.459, 5.459], [-5.459, 0.0, -10.918]], "the_16_nearest_atoms_from_the_guest_by_charge_Å": {"+1": [["S", -1.39, 1.3, 1.3], ["S", 1.3, -1.39, 1.31], ["S", 1.3, 1.3, -1.39], ["Se", -1.39, -1.39, -1.39], ["Zn", 0.02, 2.67, 2.67], ["Zn", 2.67, 2.67, 0.02], ["Zn", 2.68, 0.02, 2.67], ["Zn", -0.05, 2.67, -2.82], ["Zn", -2.83, 2.67, -0.04], ["Zn", 2.67, -2.82, -0.03], ["Zn", -0.04, -2.83, 2.67], ["Zn", 2.67, -0.04, -2.83], ["Zn", -2.83, -0.03, 2.67], ["Zn", 0.01, -2.82, -2.83], ["Zn", -2.84, -2.82, 0.02], ["Zn", -2.84, 0.02, -2.83]], "0": [["S", 1.31, -1.45, 1.3], ["S", -1.43, 1.34, 1.3], ["S", 1.3, 1.34, -1.43], ["Se", -1.42, -1.42, -1.42], ["Zn", 2.62, -0.02, 2.63], ["Zn", -0.03, 2.65, 2.64], ["Zn", 2.64, 2.65, -0.03], ["Zn", 2.62, -0.01, -2.83], ["Zn", -2.83, -0.01, 2.63], ["Zn", -0.04, -2.83, 2.64], ["Zn", 2.65, -2.83, -0.04], ["Zn", -0.03, 2.65, -2.84], ["Zn", -2.84, 2.65, -0.03], ["Zn", -0.04, -2.82, -2.83], ["Zn", -2.83, -2.82, -0.04], ["Zn", -2.83, -0.02, -2.82]], "-1": [["S", -1.41, 1.3, 1.3], ["S", 1.31, -1.41, 1.31], ["S", 1.3, 1.31, -1.42], ["Se", -1.41, -1.41, -1.41], ["Zn", 2.62, -0.05, 2.63], ["Zn", -0.05, 2.63, 2.62], ["Zn", 2.62, 2.63, -0.06], ["Zn", 0.0, -2.79, 2.61], ["Zn", 2.62, -2.8, 0.0], ["Zn", -2.81, 0.0, 2.61], ["Zn", 2.62, 0.01, -2.81], ["Zn", -2.8, 2.63, 0.02], ["Zn", 0.01, 2.63, -2.8], ["Zn", -2.8, -0.05, -2.8], ["Zn", -2.8, -2.8, -0.04], ["Zn", -0.03, -2.8, -2.8]]}}}, "notes": {"on all the methods": ["Charges from +4 to −4 were calculated, in a supercell of 48 atoms whose images lie 9.5 Å apart. There, at one mean-value k-point, away from Γ, VASP relaxed 64 defect structures with PBEsol, and then, with r²SCAN, the best at each charge that the defect held. A relaxation stops, often at its first step in the second functional, once it is predicted to gain under 4 meV more in the first or 8 meV in the second (16 after its first step), and that gain is counted. One that runs out of steps may have up to 50 meV left. The size correction (after Kumagai and Oba) uses a static permittivity of 8.8. Of the structures in PBEsol, 12 began from random distortions, at charges of +1, 0 and −1. Where PBEsol left other forms near the best there, the lowest few were relaxed in r²SCAN too. Last, one in PBEsol began from the best structure of a nearby charge. That stage found no clearly lower state that is counted.", "An electron that might trap itself beside it wasn't sought.", "Only the nearest neighbours are listed, so longer bonds may be left out.", "Every value leaves out spin–orbit coupling, which in r²SCAN narrows the host's gap by 0.05 eV (2%).", "The host was relaxed with its symmetry kept. On a coarser k-mesh that both codes took, VASP's gap with the supercell's PAW files differs from our DFT code's in HSE06 by −0.020 eV (−0.7%), and in DD-RSH-CAM by −0.018 eV (−0.5%).", "DD-RSH-CAM's share of exact exchange comes from the electronic permittivity in r²SCAN, and wasn't made self-consistent. Fitted to the screening in the random-phase approximation on r²SCAN's bands, its inverse range is 1.28 Å⁻¹.", "The search can still miss a lower structure. In 91 settled defects of a random sample, twelve further random starting structures at each charge that they held lowered the least energy at some Fermi level by over 0.1 eV in 11, in r²SCAN's first supercell. The median of those falls was 0.4 eV (17% of the gap), and the largest 1.9 eV. Counting unstable charges too, 27 of 424 states fell by over 0.1 eV. This record's values include no such further random structures.", "To scale any error here, 0.1 eV is 3.3% of this crystal's gap in HSE06. The tests and other runs of ours that the methods' notes cite mostly used earlier builds of the programs."], "on r²SCAN": ["At a charge of −3 and −4, HSE06's search found another spin lower, by up to 1.56 eV. That may not have been run or counted in r²SCAN, so its energy there may be too high, and a level wrong or missing.", "Aligned by the mean electrostatic potential, HSE06's valence-band top lies 0.42 eV below r²SCAN's, and its conduction-band bottom 0.22 eV above r²SCAN's, whose gap is 2.40 eV with the supercell's settings. Unless it is said below, a deep level stays put while those edges move, so its depth changes by that edge's shift.", "With r²SCAN, VASP also relaxed the states that are stable or nearly so in a larger supercell, of 96 atoms whose images lie 13.4 Å apart, and corrected them likewise. That changed their energies by −0.06 eV at +1, −0.01 eV at 0 and −0.03 eV at −1. The results include those changes, while the structures and the relaxation that follows a capture are the first cell's. Any other charge takes the change of the nearest one that was repeated. Counting from the valence-band top, the first cell alone gave (+1/0) at 0.94 eV; (0/−1) at 2.73 eV.", "At a charge of 0, with four unpaired electrons and 93% of the atoms' spin on one Fe, it has 3 S at 2.35 Å and 1 Se at 2.46 Å, where Zn had 3 S at 2.34 Å and 1 Se at 2.42 Å. At a charge of −1, with three unpaired electrons and 98% of the atoms' spin on one Fe, it has 3 S at 2.32 Å and 1 Se at 2.44 Å, where Zn had 3 S at 2.34 Å and 1 Se at 2.42 Å. At a charge of +1, with five unpaired electrons and 84% of the atoms' spin on one Fe, it has 3 S at 2.31 Å and 1 Se at 2.41 Å, where Zn had 3 S at 2.34 Å and 1 Se at 2.42 Å.", "These energies put the crystal 8 meV per atom above its competing phases of other formulas, which is within the functional's error, so it is taken as level with them, which narrows the chemical potentials' range or fixes them.", "At a charge of +1 the defect can capture an electron from the conduction-band bottom, which frees 2.05 eV. The atoms then move, by 1.4 amu^½ Å in mass-weighted distance, and give 0.25 eV to phonons, so the emission peaks at 1.80 eV. Of that relaxation, 0.12 eV is the correction for the cell's size, mostly for the ions' polarisation beyond it. The motion and its forces are only those within the cell. By the forces that set off that motion, the phonons' mean energy is 31 meV, and so the Huang–Rhys factor is 8.1. That makes the band 0.21 eV wide at half its height in the cold, and 0.28 eV at 300 K. The two states' parabolas cross 3.2 eV up, which is the classical barrier to capture without light. Any error in HSE06's gap passes into these energies. Stiff modes rule the phonons' mean energy, so the Huang–Rhys factor is a lower bound. This isn't the light of a transition within Fe's own d or f shells, which wasn't calculated. In our tests of an earlier version of this method in GaN, emission peaks were 0.15 to 0.9 eV too low, or 4 to 26% of its gap.", "Where Fe has a partly filled d or f shell, its levels are less sure, since r²SCAN misplaces such a shell.", "These numbers aren't settled, and are only for information. With the Fermi level at the valence-band top, the formation energy came out at 0.99 eV at a charge of +2.", "With the Fermi level at the valence-band top, the formation energy is 7.55 eV at a charge of −2, 11.69 eV at −3 and 16.88 eV at −4. By these runs those charges are never stable, and in a larger cell the defect may not keep them.", "No formation energy is given at a charge of +3, where the spin that lay lowest in PBEsol had some of its charge in a band, so that the one that was kept may be an excited state.", "With the Fermi level less than 0.72 eV above the valence-band top, or less than 0.06 eV below the conduction-band bottom, its energy is below zero, so it would form until it had pushed the Fermi level back.", "HSE06 often makes so wide a gap too narrow, by a few tenths of an eV or, in the widest, by over 2 eV, so levels may lie further from one edge or both than is given, and one just inside the true gap may be missed. The edges' error also passes into the formation energies of charged states, and of those with a shallow or localised carrier.", "The chemical potentials rest on energies at 0 K in r²SCAN, by our DFT code, of the elements, the host and any competing phases, each relaxed within its symmetry and searched for lower magnetic states in small cells. Those phases were picked from lists of known and predicted crystals by earlier calculations and learned potentials' estimates, so one may have been missed. Unmeasured cells that seem to be only the host with a little of the guest weren't counted.", "The formation energy depends only on the difference between the two chemical potentials, and other pairs may give the same."], "on HSE06": ["Our DFT code then relaxed the perfect cell and nine of the defect's structures in HSE06, on the same lattice. The perfect cell's atoms hardly moved. The valence-band top and the gap of 3.03 eV are HSE06's by our DFT code for the crystal's own cell, whose atoms were relaxed likewise, but on a k-mesh and with its symmetry kept. That hardly changed the gap.", "At each structure's end our DFT code searched for a lower electronic state, with the net spin free. The atoms were held in that search, so it can miss a state that is lower only once they have moved. At a charge of +2 it found a state 0.78 eV lower, with a net moment of 4.0 μB, which isn't counted, since a carrier is in a band or a wide orbital there, which gains too much by exchange with itself in so small a cell. At a charge of −3 the state that counts is that search's, with three unpaired electrons, and lies 0.87 eV below the state with one unpaired electron from which the search began, which is part of its gain on relaxing. At a charge of −4 the state that counts is that search's, with two unpaired electrons, and lies 1.56 eV below the state with no net spin from which the search began, which is part of its gain on relaxing.", "With r²SCAN, VASP also relaxed the states that are stable or nearly so in a larger supercell, of 96 atoms whose images lie 13.4 Å apart, and corrected them likewise. That changed their energies by −0.06 eV at +1, −0.01 eV at 0 and −0.03 eV at −1. HSE06 wasn't run in that cell, and its energies at those charges are given the same changes. Any other charge takes the change of the nearest one that was repeated.", "As the Fermi level rises through the gap, the defect's charge goes from +1 to 0. (+1/0) lies 0.56 eV above the valence-band top and 2.48 eV below the conduction-band bottom. No negative state was found to be stable in the gap (though −1 misses by under 0.01 eV).", "Counting from the valence-band top, the study from r²SCAN's energies, in the same gap, has (+1/0) at 0.99 eV; (0/−1) at 2.71 eV.", "At a charge of 0, with four unpaired electrons and 90% of the atoms' spin on one Fe, it has 3 S at 2.36 Å and 1 Se at 2.46 Å, where Zn had 3 S at 2.34 Å and 1 Se at 2.42 Å. At a charge of +1, with five unpaired electrons and 79% of the atoms' spin on one Fe, it has 3 S at 2.30 Å and 1 Se at 2.38 Å, where Zn had 3 S at 2.34 Å and 1 Se at 2.42 Å.", "In HSE06 some of the charge is in a band at a charge of +3, so that state is left out.", "The defect's own relaxation in HSE06 gained 0.09 eV at +2, 0.00 eV at +1, 0.00 eV at 0, 0.01 eV at −1, 0.30 eV at −2, 0.99 eV at −3 and 1.61 eV at −4.", "At a charge of +1 the defect can capture an electron from the conduction-band bottom, which frees 2.48 eV. The atoms then move, by 1.5 amu^½ Å in mass-weighted distance, and give 0.32 eV to phonons, so the emission peaks at 2.15 eV. Of that relaxation, 0.12 eV is the correction for the cell's size, mostly for the ions' polarisation beyond it. The motion and its forces are only those within the cell. By the forces that set off that motion, the phonons' mean energy is 35 meV, and so the Huang–Rhys factor is 9.2. That makes the band 0.25 eV wide at half its height in the cold, and 0.33 eV at 300 K. The two states' parabolas cross 3.6 eV up, which is the classical barrier to capture without light. Any error in HSE06's gap passes into these energies. Stiff modes rule the phonons' mean energy, so the Huang–Rhys factor is a lower bound. This isn't the light of a transition within Fe's own d or f shells, which wasn't calculated. This hybrid's light, as it's calculated here, wasn't checked against measurement.", "Where Fe has a partly filled d or f shell, its levels are less sure, since its starting structures and spins come from semilocal functionals, and a hybrid too can misplace such a shell.", "HSE06 often makes so wide a gap too narrow, by a few tenths of an eV or, in the widest, by over 2 eV, so levels may lie further from one edge or both than is given, and one just inside the true gap may be missed."], "on DD-RSH-CAM": ["Our DFT code then relaxed the perfect cell and nine of the defect's structures in DD-RSH-CAM, on the same lattice. The perfect cell's atoms hardly moved. The valence-band top and the gap of 3.71 eV are DD-RSH-CAM's by our DFT code for the crystal's own cell, whose atoms were relaxed likewise, but on a k-mesh and with its symmetry kept. That widened the gap by 0.01 eV. DD-RSH-CAM's share of exact exchange falls from 100% at short range to 18% at long range, which is the inverse of the crystal's electronic permittivity, and is half way between at 0.4 Å.", "At each structure's end our DFT code searched for a lower electronic state, with the net spin free. The atoms were held in that search, so it can miss a state that is lower only once they have moved. At a charge of +3 it found a state 0.98 eV lower, with a net moment of 3.0 μB, which isn't counted, since a carrier is in a band or a wide orbital there, which gains too much by exchange with itself in so small a cell. At a charge of +2 it found a state 1.00 eV lower, with a net moment of 4.0 μB, which isn't counted, since a carrier is in a band or a wide orbital there, which gains too much by exchange with itself in so small a cell. At a charge of −3 the state that counts is that search's, with three unpaired electrons, and lies 1.43 eV below the state with one unpaired electron from which the search began, which is part of its gain on relaxing. At a charge of −4 the state that counts is that search's, with four unpaired electrons, and lies 2.47 eV below the state with no net spin from which the search began, which is part of its gain on relaxing.", "With r²SCAN, VASP also relaxed the states that are stable or nearly so in a larger supercell, of 96 atoms whose images lie 13.4 Å apart, and corrected them likewise. That changed their energies by −0.06 eV at +1, −0.01 eV at 0 and −0.03 eV at −1. DD-RSH-CAM wasn't run in that cell, and its energies at those charges are given the same changes. Any other charge takes the change of the nearest one that was repeated.", "As the Fermi level rises through the gap, the defect's charge goes from +1 to 0. (+1/0) lies 1.01 eV above the valence-band top and 2.70 eV below the conduction-band bottom. No negative state was found to be stable in the gap.", "Counting from the valence-band top, the study from r²SCAN's energies, in HSE06's gap of 3.0 eV, has (+1/0) at 0.99 eV; (0/−1) at 2.71 eV. That puts (+1/0) 2.05 eV and (0/−1) 0.33 eV below HSE06's conduction-band bottom.", "At a charge of 0, with four unpaired electrons and 94% of the atoms' spin on one Fe, it has 3 S at 2.39 Å and 1 Se at 2.49 Å, where Zn had 3 S at 2.34 Å and 1 Se at 2.42 Å. At a charge of +1, with five unpaired electrons and 86% of the atoms' spin on one Fe, it has 3 S at 2.31 Å and 1 Se at 2.40 Å, where Zn had 3 S at 2.34 Å and 1 Se at 2.42 Å.", "The defect's own relaxation in DD-RSH-CAM gained 0.95 eV at +3, 0.36 eV at +2, 0.00 eV at +1, 0.02 eV at 0, 0.03 eV at −1, 0.43 eV at −2, 1.89 eV at −3 and 4.00 eV at −4.", "At a charge of +1 the defect can capture an electron from the conduction-band bottom, which frees 2.70 eV. The atoms then move, by 1.6 amu^½ Å in mass-weighted distance, and give 0.36 eV to phonons, so the emission peaks at 2.33 eV. Of that relaxation, 0.13 eV is the correction for the cell's size, mostly for the ions' polarisation beyond it. The motion and its forces are only those within the cell. By the forces that set off that motion, the phonons' mean energy is 37 meV, and so the Huang–Rhys factor is 9.9. That makes the band 0.27 eV wide at half its height in the cold, and 0.35 eV at 300 K. The two states' parabolas cross 3.7 eV up, which is the classical barrier to capture without light. Any error in DD-RSH-CAM's gap passes into these energies. Stiff modes rule the phonons' mean energy, so the Huang–Rhys factor is a lower bound. This isn't the light of a transition within Fe's own d or f shells, which wasn't calculated. This hybrid's light, as it's calculated here, wasn't checked against measurement.", "Where Fe has a partly filled d or f shell, its levels are less sure, since its starting structures and spins come from semilocal functionals, and a hybrid too can misplace such a shell."]}, "run_times": ["HSE06 single point, with a search for lower states, in our DFT code, 2 runs (48 atoms): 348 to 1,406 s each on 8 vCPUs (Intel Xeon).", "HSE06 relaxation, with a search for lower states, in our DFT code, 11 runs (48 atoms): 95 to 5,344 s each on 8 vCPUs (AMD EPYC, Intel Xeon).", "HSE06 band edges of the host in our DFT code, 2 runs (8 atoms): 11 s each on 16 vCPUs (AMD EPYC).", "HSE06 relaxation of the host's own cell in our DFT code (8 atoms): 12 s on 8 vCPUs (AMD EPYC).", "DD-RSH-CAM single point, with a search for lower states, in our DFT code, 2 runs (48 atoms): 465 to 2,539 s each on 8 vCPUs (Intel Xeon).", "DD-RSH-CAM relaxation, with a search for lower states, in our DFT code, 11 runs (48 atoms): 240 to 7,626 s each on 8 vCPUs (AMD EPYC, Intel Xeon).", "DD-RSH-CAM band edges of the host in our DFT code, 2 runs (8 atoms): 13 to 14 s each on 16 vCPUs (AMD EPYC).", "DD-RSH-CAM relaxation of the host's own cell in our DFT code (8 atoms): 11 s on 8 vCPUs (AMD EPYC).", "HSE06 single point of a reference in our DFT code, 2 runs (1 to 2 atoms): 23 to 43 s each on 8 vCPUs (AMD EPYC).", "r²SCAN single point, with a search for lower states, in our DFT code, 4 runs (48 atoms): 51 to 213 s each on 8 vCPUs (Intel Xeon).", "r²SCAN single point of a reference in our DFT code, 2 runs (1 to 2 atoms): 4 to 8 s each on 8 vCPUs (AMD EPYC)."]}